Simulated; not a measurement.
{"formula": "Cu5Zn4Ga", "space_group": "P4/mmm", "property": "relaxed structure and formation energy", "method": {"name": "r²SCAN", "program": "dft", "known_error": "On alloys and other crystals with few anions or none in our tests, it missed measured formation enthalpies by 0.05 eV per atom and volumes by 1.5% on average. Its competing phases and elements may have used any of our builds. Put on one zero, their energies agreed within 0.13 meV per atom in nine of ten, but about one magnetic run in fifty ended in another state."}, "notes": ["A learned potential took the relaxation's first steps, and DFT finished it. No distortion of lower symmetry was looked for, except any that an order of spins or orbitals brings, so the crystal may be unstable against one.", "The hull is built from a list of measured and predicted phases of these elements, in the same method. Most of those were relaxed by a learned potential and then loosely by DFT, which in a few left the potential's cell as it was.", "In our tests the cohesive energies of 22 transition metals missed by 0.4 eV per atom on average, and a compound carries its elements' errors in proportion.", "The states at the Fermi level are averaged over about 0.1 eV.", "A label such as Cu1 counts that element's sites, in the structure's order.", "The formation energy is relative to fcc Cu, hcp Zn and α-Ga.", "Our list of phases has no other structure of this formula, so none was compared."], "structure": {"cell": {"a": 2.923, "c": 14.724}, "sites": [["Cu", "1a", 0, 0, 0], ["Cu", "2g", 0, 0, 0.1983], ["Cu", "2g", 0, 0, 0.3973], ["Zn", "2h", 0.5, 0.5, 0.0989], ["Zn", "2h", 0.5, 0.5, 0.2961], ["Ga", "1d", 0.5, 0.5, 0.5]], "relaxed_in": "r²SCAN", "before_relaxation": {"source": "a calculated one from the Alexandria database", "space_group": "P4/mmm", "cell": {"a": 2.948, "c": 15.175}, "sites": [["Cu", "1a", 0, 0, 0], ["Cu", "2g", 0, 0, 0.196], ["Cu", "2g", 0, 0, 0.3948], ["Zn", "2h", 0.5, 0.5, 0.0975], ["Zn", "2h", 0.5, 0.5, 0.2931], ["Ga", "1d", 0.5, 0.5, 0.5]]}}, "values": {"formation_energy_eV_per_atom": -0.094, "energy_above_hull_meV_per_atom": 27, "cohesive_energy_eV_per_atom": 2.91, "band_gap_eV": 0.0, "states_at_fermi_level_per_eV_per_atom": 0.22, "unenhanced_sommerfeld_coefficient_mJ_per_K2_per_mol_of_atoms": 0.51, "density_g_per_cm3": 8.57, "volume_Å3_per_atom": 12.58, "magnetic_order": "none", "dimensions_of_bonding": 3, "is_polar": false, "nearest_neighbours_Å": {"Cu–Zn": 2.52, "Cu–Ga": 2.56}, "neighbours": {"Cu1": "8 Zn at 2.53 Å and 6 Cu at 2.92 Å", "Cu2": "8 Zn (4 at 2.52 and 4 at 2.53 Å) and 6 Cu (5 at 2.92 and 1 at 2.93 Å)", "Cu3": "4 Zn at 2.55 Å, 4 Ga at 2.56 Å and 5 Cu (4 at 2.92 and 1 at 2.93 Å)", "Zn1": "8 Cu at 2.53 Å and 6 Zn (1 at 2.90, 1 at 2.91 and 4 at 2.92 Å)", "Zn2": "8 Cu (4 at 2.52 and 4 at 2.55 Å), 5 Zn (1 at 2.90 and 4 at 2.92 Å) and 1 Ga at 3.00 Å", "Ga": "8 Cu at 2.56 Å, 4 Ga at 2.92 Å and 2 Zn at 3.00 Å"}, "lowest_mixture_of_other_formulas": [{"formula": "Cu5Zn8", "space_group": "I-43m", "share_of_atoms": 0.65, "formation_energy_eV_per_atom": -0.126, "structure_is_from": "the Materials Project"}, {"formula": "Cu9Ga4", "space_group": "P-43m", "share_of_atoms": 0.217, "formation_energy_eV_per_atom": -0.118, "structure_is_from": "the Materials Project"}, {"formula": "Cu3Ga", "space_group": "P6_3/mmc", "share_of_atoms": 0.133, "formation_energy_eV_per_atom": -0.105, "structure_is_from": "the Materials Project"}], "energy_above_that_mixture_meV_per_atom": 27}, "notes_on_the_results": {"notes": ["The relaxed crystal is itself among the listed phases, one from Alexandria.", "No lower state came from starting with parallel spins."]}, "run_times": {"relaxation_and_ground_state": ["The learned potential PET-MAD, first guess at the structure, which DFT may not use (10 atoms): 17 s on 4 vCPUs (AMD EPYC).", "r²SCAN single point, 5 runs (10 atoms): from 8 s (288 k-points, light settings) to 15 s (288 k-points, spin-polarised, light settings) on 4 vCPUs (AMD EPYC), summing to 60 s.", "r²SCAN relaxation (10 atoms, 324 k-points, 4 steps): 16 s on 4 vCPUs (AMD EPYC).", "r²SCAN relaxation (10 atoms, 676 k-points, 5 steps): 13 s on 16 vCPUs (AMD EPYC).", "r²SCAN single point with band energies (10 atoms, 392 k-points, bands at 175 k-points): 11 s on 16 vCPUs (AMD EPYC).", "Together these used 13 vCPU-minutes."]}}